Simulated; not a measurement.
{"series": "Cs through openings in monolayer 1H-MoTe₂", "what_changes": "the opening", "about": "These values are gathered from the members' own records, and the series may have further members that aren't given here. A pair of members is compared in the methods that have both. The methods disagree on it if two put it in opposite orders, each by more than any stated margin, and it's otherwise too close to tell if one is within that margin. Signs are counted likewise. A percentage is null where the mean size is within the margin. Agreement between methods doesn't show that they're right.", "quantities": [{"quantity": "the barrier for one neutral atom to pass through, from where it lands on the upper face (0 where it falls into the opening; a low one can hide a deep trap, as it leaves out the energy to get away), in eV", "methods_and_checks": ["Plane-wave PAW DFT in our DFT code, on a neutral, free-standing sheet. r²SCAN+rVV10 (in TaS₂ and NbS₂, rev-vdW-DF2) relaxed the minima and paths, which the learned potential PET-MAD-S 1.6 proposed, and the other functionals are single points at its structures. The barriers are unchecked, as we found no measured one for a metal's passage through a known opening. Against related measurements, mostly on supported sheets or bulk crystals, r²SCAN+rVV10 missed two of our marks. Taking a top under the free atom's energy plus 0.3 eV as passable, it gave 4 of 5 reported outcomes (3 of them inferred with DFT's help), but not the only one that was blocked, Au at bilayer silica. For K on graphene it gave a binding 46% (0.46 eV) stronger, and a height just over 7% lower, than those on graphite, against marks of 25% and 7%. It met our marks on 6 bond lengths in graphene's holes (1.2% off on average; 4 are EXAFS fits of N-doped carbon powders) and on adatoms' sites and magnetism (5 of 6 right, but not Co's site). The search can miss a lower path or minimum. A second one, with other random starts and twice the effort, moved 5 of 58 random cases' barriers by over 0.1 eV: one down by 0.4 eV (53%), and four up by 8 to 14%. Another learned potential led DFT to a barrier over 0.1 eV lower in 2 of 27 (by 4 to 5%), and to such a deeper minimum in 1 of 28 (by 7% of its binding). Cells about twice as large moved 10 barriers by 0.05 eV on average (1.5% of their mean, but 45% of the smallest), and their binding energies by up to 7%, though the cases that depend most on the k-mesh weren't among them. In 4 cases VASP, on the same structures, differed by up to 0.02 eV in the barrier (at most 8%) and up to 0.13 eV in the binding energy (29% of that one)."], "members": [{"member": "O in place of one Te of the upper face", "r²SCAN+rVV10": 7.1, "HSE06+rVV10": 6.62, "rev-vdW-DF2": 6.83, "RPBE": 6.88}, {"member": "no defect", "r²SCAN+rVV10": 7.36, "HSE06+rVV10": 6.67, "rev-vdW-DF2": 7.16, "RPBE": 7.61}, {"member": "one Mo vacancy", "note": "In r²SCAN+rVV10 the cell's moment is 5 μB at the upper landing and 1 at the top, so the barrier assumes that the spin changes freely on the way.", "r²SCAN+rVV10": 4.19, "HSE06+rVV10": 3.52, "rev-vdW-DF2": 4.01, "RPBE": 4.4}, {"member": "one Te vacancy in the upper face", "r²SCAN+rVV10": 5.07, "HSE06+rVV10": 5.35, "rev-vdW-DF2": 4.78, "RPBE": 4.3}, {"member": "two Te vacancies, one in each face and as close as they can be", "r²SCAN+rVV10": 2.12, "HSE06+rVV10": 1.14, "rev-vdW-DF2": 2.63, "RPBE": 2.56}], "agreement": {"margin": 0.1, "all methods": {"on_each_member's_sign": {"agree": 5, "disagree": 0}, "on_each_pair's_order": {"agree": 8, "disagree": 0, "too_close_to_tell": 2}}, "HSE06+rVV10 against r²SCAN+rVV10": {"on_each_member's_sign": {"agree": 5, "disagree": 0}, "on_each_pair's_order": {"agree": 9, "disagree": 0, "too_close_to_tell": 1}, "mean_difference": -0.508, "mean_absolute_difference_as_percent_of_the_mean_size": 12.0, "mean_absolute_difference_in_changes_between_members_as_percent_of_their_mean_size": 20.4}, "rev-vdW-DF2 against r²SCAN+rVV10": {"on_each_member's_sign": {"agree": 5, "disagree": 0}, "on_each_pair's_order": {"agree": 10, "disagree": 0}, "mean_difference": -0.086, "mean_absolute_difference_as_percent_of_the_mean_size": 5.6, "mean_absolute_difference_in_changes_between_members_as_percent_of_their_mean_size": 12.6}, "RPBE against r²SCAN+rVV10": {"on_each_member's_sign": {"agree": 5, "disagree": 0}, "on_each_pair's_order": {"agree": 9, "disagree": 0, "too_close_to_tell": 1}, "mean_difference": -0.018, "mean_absolute_difference_as_percent_of_the_mean_size": 7.3, "mean_absolute_difference_in_changes_between_members_as_percent_of_their_mean_size": 21.6}}}, {"quantity": "the atom's binding energy in the deepest minimum that was found at the opening with the sheet's atoms in their places, from the free atom (positive where it binds), in eV", "methods_and_checks": ["Plane-wave PAW DFT in our DFT code, on a neutral, free-standing sheet. r²SCAN+rVV10 (in TaS₂ and NbS₂, rev-vdW-DF2) relaxed the minima and paths, which the learned potential PET-MAD-S 1.6 proposed, and the other functionals are single points at its structures. The barriers are unchecked, as we found no measured one for a metal's passage through a known opening. Against related measurements, mostly on supported sheets or bulk crystals, r²SCAN+rVV10 missed two of our marks. Taking a top under the free atom's energy plus 0.3 eV as passable, it gave 4 of 5 reported outcomes (3 of them inferred with DFT's help), but not the only one that was blocked, Au at bilayer silica. For K on graphene it gave a binding 46% (0.46 eV) stronger, and a height just over 7% lower, than those on graphite, against marks of 25% and 7%. It met our marks on 6 bond lengths in graphene's holes (1.2% off on average; 4 are EXAFS fits of N-doped carbon powders) and on adatoms' sites and magnetism (5 of 6 right, but not Co's site). The search can miss a lower path or minimum. A second one, with other random starts and twice the effort, moved 5 of 58 random cases' barriers by over 0.1 eV: one down by 0.4 eV (53%), and four up by 8 to 14%. Another learned potential led DFT to a barrier over 0.1 eV lower in 2 of 27 (by 4 to 5%), and to such a deeper minimum in 1 of 28 (by 7% of its binding). Cells about twice as large moved 10 barriers by 0.05 eV on average (1.5% of their mean, but 45% of the smallest), and their binding energies by up to 7%, though the cases that depend most on the k-mesh weren't among them. In 4 cases VASP, on the same structures, differed by up to 0.02 eV in the barrier (at most 8%) and up to 0.13 eV in the binding energy (29% of that one)."], "members": [{"member": "O in place of one Te of the upper face", "r²SCAN+rVV10": 2.64, "HSE06+rVV10": 2.85, "rev-vdW-DF2": 2.23, "RPBE": 1.57}, {"member": "no defect", "r²SCAN+rVV10": 1.76, "HSE06+rVV10": 1.83, "rev-vdW-DF2": 1.42, "RPBE": 0.98}, {"member": "one Mo vacancy", "r²SCAN+rVV10": 2.69, "HSE06+rVV10": 2.67, "rev-vdW-DF2": 2.34, "RPBE": 1.98}, {"member": "one Te vacancy in the upper face", "r²SCAN+rVV10": 2.89, "HSE06+rVV10": 3.11, "rev-vdW-DF2": 2.42, "RPBE": 1.9}, {"member": "two Te vacancies, one in each face and as close as they can be", "r²SCAN+rVV10": 2.75, "HSE06+rVV10": 2.91, "rev-vdW-DF2": 2.35, "RPBE": 1.83}], "agreement": {"margin": 0.1, "all methods": {"on_each_member's_sign": {"agree": 5, "disagree": 0}, "on_each_pair's_order": {"agree": 5, "disagree": 2, "too_close_to_tell": 3}}, "HSE06+rVV10 against r²SCAN+rVV10": {"on_each_member's_sign": {"agree": 5, "disagree": 0}, "on_each_pair's_order": {"agree": 7, "disagree": 0, "too_close_to_tell": 3}, "mean_difference": 0.128, "mean_absolute_difference_as_percent_of_the_mean_size": 5.3, "mean_absolute_difference_in_changes_between_members_as_percent_of_their_mean_size": 26.2}, "rev-vdW-DF2 against r²SCAN+rVV10": {"on_each_member's_sign": {"agree": 5, "disagree": 0}, "on_each_pair's_order": {"agree": 6, "disagree": 0, "too_close_to_tell": 4}, "mean_difference": -0.394, "mean_absolute_difference_as_percent_of_the_mean_size": 15.5, "mean_absolute_difference_in_changes_between_members_as_percent_of_their_mean_size": 13.5}, "RPBE against r²SCAN+rVV10": {"on_each_member's_sign": {"agree": 5, "disagree": 0}, "on_each_pair's_order": {"agree": 6, "disagree": 0, "too_close_to_tell": 4}, "mean_difference": -0.894, "mean_absolute_difference_as_percent_of_the_mean_size": 35.1, "mean_absolute_difference_in_changes_between_members_as_percent_of_their_mean_size": 39.2}}}]}